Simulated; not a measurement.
{"material": "VGe₂ on 6H-SiC(000-1)", "family": "contacts to silicon carbide", "design": {"semiconductor": "6H-SiC", "face": "(000-1)", "contact": "VGe2"}, "name": "VGe₂ on 6H-SiC(000-1)", "semiconductor": "6H-SiC", "semiconductor_face": "(000-1)", "contact": "VGe2", "contact_structure": "CrSi₂ type", "contact_space_group": "P6_222", "spin": "none, so any magnetic order is left out", "terminating_element": null, "segregated_element": null, "method": "Periodic cells of alternating semiconductor and contact, each with two interfaces and its own orientation of the contact, which takes the strain. The learned potential PET-MAD chose each cell's endings and arrangement. Our DFT code then relaxed all but the semiconductor's middle in r²SCAN (PAW, 480 eV). A barrier joins r²SCAN's Fermi level to the bulk's HSE06 band edges through the electrostatic potential in that middle, with spin–orbit coupling in the valence edge. It is the named face's, and the interface energy is the mean of that face's and the opposite one's. The interface energy is against the bulk semiconductor and the strained contact, whose strain energy is the learned potential's, at the chemical potentials given, which are in the middle of any range that is left free, and against the pure element for any added atoms. That with no reservoir has each cell at the potentials that favour it least, of those that the two crystals allow. A relaxation has settled once its forces are under 0.12 eV/Å and the next step promises under 0.03 eV, or once they are under 0.35 eV/Å and two steps have gained under 0.03 eV.", "check_against_measurements": {"summary": "This method failed its comparison with measurements on such contacts. Against 8 published barriers of cleanly laid or reacted contacts on bare 6H-SiC, it was 0.39 eV off (root mean square), and 0.18 eV too high on average. Seven more, on oxygen-covered 3C-SiC, were 0.71 eV too low. Over all 15, the difference between two contacts was 0.51 eV off, which is worse than the 0.41 eV of predicting none, and had the right sign in only 12 of 23 pairs that differ by 0.2 eV or more. Most compounds, and interface energies, are unchecked. The calculated gaps are 0.11 to 0.14 eV under the measured ones in Hara's thesis (Kyoto University). So these values are this method's, and aren't known to be a real contact's.", "properties": {}}, "notes": ["on this polar face the barrier is rough, as the potential's slope in the semiconductor's middle is followed in a straight line to the face", "every interface is clean and at 0 K; the search lets the outer 3 to 4 Å of each crystal mix, which for a reactive metal can take up most or all of the contact, as that may be only 11 Å thick", "the search is short and can miss the lowest arrangement, and the barriers have no image lowering or band bending", "the k-mesh is shifted to leave out the zone's centre, so states at a band's very edge aren't sampled; a negative barrier means that the Fermi level lies in the band, and its size is rough", "VASP supplied the band edges' small steps from the k-mesh to the true extrema, and the spin–orbit shift", "the search could add or remove outer atoms, so the element that meets the contact needn't be the one that usually ends this face"], "electron_barrier_eV": 1.69, "hole_barrier_eV": 1.22, "hse06_band_gap_eV": 2.91, "interface_energy_J_per_m2": 2.1, "interface_energy_with_no_reservoir_J_per_m2": 2.15, "values_are": "means over the cells", "cells_without_a_result": 0, "barrier_standard_error_eV": 0.16, "barrier_standard_error_is": "from the 0.27 eV by which such a contact's cells usually scatter", "chemical_potentials_against_the_elements_eV": {"Si": -0.36, "C": -0.36, "V": -0.19, "Ge": -0.1}, "cells": [{"contact_face": "(0001)", "contact_strains_percent": [-1.6, -1.6], "area_angstrom2": 57.4, "formula": "C63Ge45Si63V26", "electron_barrier_eV": 1.43, "hole_barrier_eV": 1.48, "interface_energy_J_per_m2": 1.97, "rough_electron_barrier_at_the_opposite_face_eV": 0.98, "k_mesh": [4, 4, 1], "largest_force_eV_per_angstrom": 0.077, "relaxation_settled": true, "thickest_mixed_layer_angstrom": 0.0, "contact_atoms": 71, "contact_atoms_over_3.6_angstrom_from_the_semiconductors": 54, "structure_from_the_learned_potential": {"lattice_angstrom": [[-7.692, -2.664, 0.0], [-1.538, -7.993, 0.0], [-2.867, -4.253, 40.463]], "species": ["Ge", "Ge", "V", "Ge", "Ge", "V", "Ge", "V", "Ge", "V", "V", "V", "Ge", "Ge", "Ge", "Ge", "Ge", "V", "Si", "Si", "Si", "Si", "Si", "Si", "Si", "C", "C", "C", "C", "C", "C", "C", "Si", "Si", "Si", "Si", "Si", "Si", "Si", "C", "C", "C", "C", "C", "C", "C", "Si", "Si", "Si", "Si", "Si", "Si", "Si", "C", "C", "C", "C", "C", "C", "C", "Si", "Si", "Si", "Si", "Si", "Si", "Si", "C", "C", "C", "C", "C", "C", "C", "Si", "Si", "Si", "Si", "Si", "Si", "Si", "C", "C", "C", "C", "C", "C", "C", "Si", "Si", "Si", "Si", "Si", "Si", "Si", "C", "C", "C", "C", "C", "C", "C", "Si", "Si", "Si", "Si", "Si", "Si", "Si", "C", "C", "C", "C", "C", "C", "C", "Si", "Si", "Si", "Si", "Si", "Si", "Si", "C", "C", "C", "C", "C", "C", "C", "Si", "Si", "Si", "Si", "Si", "Si", "Si", "C", "C", "C", "C", "C", "C", "C", "V", "Ge", "Ge", "Ge", "Ge", "V", "V", "V", "Ge", "Ge", "V", "V", "Ge", "Ge", "Ge", "Ge", "V", "Ge", "Ge", "Ge", "Ge", "Ge", "Ge", "V", "V", "V", "Ge", "Ge", "Ge", "Ge", "Ge", "Ge", "V", "V", "V", "Ge", "Ge", "Ge", "Ge", "Ge", "Ge", "V", "V", "V", "Ge", "Ge", "Ge", "Ge", "Ge", "Ge", "V", "V", "V"], "cartesian_positions_angstrom": [[-3.8, -3.826, -14.984], [-3.278, -1.123, -14.978], [-1.241, -2.899, -15.015], [-0.727, -0.287, -14.97], [-6.361, -4.676, -14.974], [-4.3, -6.47, -15.029], [-6.871, -7.376, -14.995], [-5.849, -2.038, -14.94], [-1.715, -5.432, -14.865], [-3.559, -2.482, -12.891], [-1.987, -6.883, -12.942], [-6.588, -6.047, -12.928], [-4.55, -7.747, -12.799], [-0.999, -1.79, -12.675], [-3.99, -5.154, -12.742], [-7.189, -8.634, -12.709], [-6.12, -3.388, -12.674], [-1.533, -4.363, -12.261], [-3.12, -3.516, -10.44], [-7.627, -6.178, -10.443], [-1.543, -6.266, -10.457], [-1.503, -0.904, -10.363], [-4.645, -6.218, -10.397], [-6.183, -8.918, -10.369], [-6.148, -3.534, -10.305], [-1.533, -4.431, -9.894], [-3.07, -1.761, -9.766], [-6.155, -7.129, -9.761], [-7.673, -4.437, -9.714], [-3.092, -7.111, -9.786], [-4.612, -4.441, -9.745], [-7.709, -9.765, -9.707], [-1.536, -4.435, -7.94], [-3.077, -1.768, -7.862], [-6.152, -7.109, -7.865], [-7.688, -4.438, -7.841], [-3.082, -7.108, -7.874], [-4.611, -4.441, -7.86], [-7.699, -9.765, -7.84], [-1.542, -2.674, -7.268], [-7.703, -7.979, -7.262], [-3.062, -5.325, -7.276], [-6.147, -5.333, -7.241], [-4.615, -7.991, -7.244], [-4.614, -2.66, -7.244], [-0.009, 0.002, -7.235], [-7.696, -7.987, -5.355], [-6.149, -5.33, -5.346], [-4.613, -2.663, -5.347], [-4.614, -7.992, -5.347], [-3.068, -5.326, -5.362], [-1.539, -2.67, -5.358], [-0.003, 0.002, -5.343], [-1.539, -4.44, -4.722], [-7.692, -4.443, -4.724], [-7.692, -9.767, -4.723], [-6.155, -7.107, -4.722], [-4.61, -4.441, -4.724], [-3.074, -1.777, -4.723], [-3.078, -7.101, -4.722], [-1.538, -4.441, -2.831], [-7.692, -4.441, -2.831], [-7.692, -9.77, -2.831], [-6.153, -7.105, -2.831], [-4.615, -4.441, -2.831], [-3.077, -1.776, -2.831], [-3.077, -7.105, -2.831], [-3.077, -3.553, -2.204], [-1.538, -0.888, -2.204], [-1.538, -6.217, -2.204], [-7.692, -6.217, -2.204], [-6.153, -3.553, -2.204], [-6.153, -8.882, -2.204], [-4.615, -6.217, -2.204], [-3.077, -3.553, -0.317], [-1.538, -0.888, -0.317], [-1.538, -6.217, -0.317], [-7.692, -6.217, -0.317], [-6.153, -3.553, -0.317], [-6.153, -8.882, -0.317], [-4.615, -6.217, -0.317], [-7.692, -7.993, 0.307], [-6.153, -5.329, 0.307], [-4.615, -2.664, 0.307], [-4.615, -7.993, 0.307], [-3.077, -5.329, 0.307], [-1.538, -2.664, 0.307], [0.0, 0.0, 0.307], [-7.692, -7.993, 2.2], [-6.153, -5.329, 2.2], [-4.615, -2.664, 2.2], [-4.615, -7.993, 2.2], [-3.077, -5.329, 2.2], [-1.538, -2.664, 2.2], [0.0, 0.0, 2.2], [-3.077, -3.553, 2.831], [-1.538, -0.888, 2.831], [-1.538, -6.217, 2.831], [-7.692, -6.217, 2.831], [-6.153, -3.553, 2.831], [-6.153, -8.882, 2.831], [-4.615, -6.217, 2.831], [-3.08, -3.555, 4.721], [-1.536, -0.893, 4.721], [-1.538, -6.219, 4.712], [-7.69, -6.22, 4.718], [-6.153, -3.556, 4.718], [-6.152, -8.881, 4.722], [-4.617, -6.218, 4.718], [-1.538, -4.444, 5.339], [-7.685, -4.448, 5.354], [-7.693, -9.772, 5.339], [-6.152, -7.101, 5.357], [-4.622, -4.446, 5.355], [-3.076, -1.779, 5.351], [-3.076, -7.107, 5.338], [-1.533, -4.447, 7.22], [-3.08, -7.104, 7.218], [-7.695, -9.777, 7.22], [-7.684, -4.454, 7.244], [-3.078, -1.78, 7.24], [-4.628, -4.445, 7.247], [-6.149, -7.096, 7.252], [-7.686, -8.005, 7.841], [-1.549, -8.0, 7.84], [-3.076, -5.325, 7.84], [-1.531, -2.68, 7.848], [-4.605, -7.986, 7.849], [-4.632, -2.668, 7.852], [-6.155, -5.327, 7.942], [-7.657, -8.007, 9.729], [-0.019, -0.025, 9.722], [-3.078, -5.306, 9.726], [-1.547, -2.706, 9.737], [-4.574, -7.989, 9.742], [-4.645, -2.644, 9.749], [-6.147, -5.33, 9.91], [-3.078, -1.791, 10.244], [-6.109, -7.142, 10.408], [-1.504, -4.477, 10.372], [-7.74, -9.784, 10.385], [-3.056, -7.07, 10.389], [-7.745, -4.459, 10.445], [-4.596, -4.39, 10.441], [-1.503, -6.224, 11.854], [-3.167, -1.706, 12.244], [-6.643, -7.689, 12.361], [-0.463, -0.94, 12.341], [-3.726, -4.603, 12.348], [-1.248, -3.679, 12.406], [-5.759, -2.443, 12.462], [-3.934, -7.201, 12.477], [-5.919, -4.16, 14.33], [-1.332, -5.093, 14.369], [-3.358, -3.135, 14.476], [-1.794, -7.584, 14.541], [-0.75, -2.341, 14.488], [-6.898, -9.308, 14.574], [-3.899, -5.838, 14.561], [-4.338, -8.526, 14.57], [-6.392, -6.707, 14.661], [-5.359, -7.615, 16.755], [-6.882, -3.198, 16.644], [-2.294, -4.071, 16.652], [-2.802, -6.724, 16.73], [-4.36, -2.302, 16.708], [-7.456, -5.825, 16.736], [-1.786, -1.4, 16.729], [-4.874, -4.939, 16.732], [-7.961, -8.478, 16.732], [-6.149, -5.387, 18.909], [-1.532, -6.271, 18.912], [-3.072, -1.836, 18.903], [-0.483, -0.939, 18.884], [-3.567, -4.498, 18.889], [-6.663, -8.058, 18.921], [-4.094, -7.162, 18.921], [-5.638, -2.718, 18.909], [-1.027, -3.61, 18.916], [-4.355, -8.494, 21.097], [-5.892, -4.054, 21.096], [-1.282, -4.938, 21.106], [-3.829, -5.82, 21.097], [-6.9, -9.391, 21.119], [-0.755, -2.267, 21.09], [-6.404, -6.713, 21.101], [-1.788, -7.604, 21.097], [-3.325, -3.162, 21.097], [-5.389, -7.6, 23.291], [-6.918, -3.161, 23.285], [-2.309, -4.047, 23.316], [-2.809, -6.718, 23.291], [-4.311, -2.272, 23.326], [-7.44, -5.828, 23.3], [-1.793, -1.388, 23.278], [-4.869, -4.94, 23.275], [-7.951, -8.488, 23.277]]}, "structure_relaxed_in_r2scan": {"lattice_angstrom": [[-7.692, -2.664, 0.0], [-1.538, -7.993, 0.0], [-2.896, -4.218, 40.565]], "species": ["Ge", "Ge", "V", "Ge", "Ge", "V", "Ge", "V", "Ge", "V", "V", "V", "Ge", "Ge", "Ge", "Ge", "Ge", "V", "Si", "Si", "Si", "Si", "Si", "Si", "Si", "C", "C", "C", "C", "C", "C", "C", "Si", "Si", "Si", "Si", "Si", "Si", "Si", "C", "C", "C", "C", "C", "C", "C", "Si", "Si", "Si", "Si", "Si", "Si", "Si", "C", "C", "C", "C", "C", "C", "C", "Si", "Si", "Si", "Si", "Si", "Si", "Si", "C", "C", "C", "C", "C", "C", "C", "Si", "Si", "Si", "Si", "Si", "Si", "Si", "C", "C", "C", "C", "C", "C", "C", "Si", "Si", "Si", "Si", "Si", "Si", "Si", "C", "C", "C", "C", "C", "C", "C", "Si", "Si", "Si", "Si", "Si", "Si", "Si", "C", "C", "C", "C", "C", "C", "C", "Si", "Si", "Si", "Si", "Si", "Si", "Si", "C", "C", "C", "C", "C", "C", "C", "Si", "Si", "Si", "Si", "Si", "Si", "Si", "C", "C", "C", "C", "C", "C", "C", "V", "Ge", "Ge", "Ge", "Ge", "V", "V", "V", "Ge", "Ge", "V", "V", "Ge", "Ge", "Ge", "Ge", "V", "Ge", "Ge", "Ge", "Ge", "Ge", "Ge", "V", "V", "V", "Ge", "Ge", "Ge", "Ge", "Ge", "Ge", "V", "V", "V", "Ge", "Ge", "Ge", "Ge", "Ge", "Ge", "V", "V", "V", "Ge", "Ge", "Ge", "Ge", "Ge", "Ge", "V", "V", "V"], "cartesian_positions_angstrom": [[-3.787, -3.841, -15.046], [-3.274, -1.099, -14.996], [-1.228, -2.895, -15.019], [-0.71, -0.282, -14.957], [-6.36, -4.658, -15.008], [-4.279, -6.468, -15.081], [-6.861, -7.383, -15.015], [-5.836, -2.03, -14.889], [-1.716, -5.421, -14.884], [-3.562, -2.571, -12.966], [-1.937, -6.825, -12.962], [-6.603, -6.05, -12.98], [-4.507, -7.723, -12.815], [-1.038, -1.878, -12.679], [-3.982, -5.163, -12.813], [-7.122, -8.614, -12.679], [-6.074, -3.423, -12.672], [-1.529, -4.424, -12.212], [-3.13, -3.513, -10.444], [-7.609, -6.168, -10.446], [-1.552, -6.3, -10.453], [-1.505, -0.904, -10.391], [-4.641, -6.224, -10.428], [-6.202, -8.911, -10.367], [-6.149, -3.526, -10.301], [-1.528, -4.434, -9.899], [-3.077, -1.754, -9.776], [-6.149, -7.127, -9.754], [-7.676, -4.431, -9.714], [-3.103, -7.121, -9.766], [-4.615, -4.45, -9.746], [-7.709, -9.767, -9.68], [-1.535, -4.438, -7.937], [-3.079, -1.769, -7.872], [-6.152, -7.109, -7.865], [-7.688, -4.438, -7.846], [-3.084, -7.112, -7.872], [-4.611, -4.444, -7.867], [-7.701, -9.766, -7.83], [-1.542, -2.673, -7.268], [-7.703, -7.98, -7.253], [-3.063, -5.327, -7.272], [-6.148, -5.333, -7.237], [-4.619, -7.994, -7.235], [-4.612, -2.664, -7.24], [-0.01, 0.0, -7.225], [-7.699, -7.985, -5.354], [-6.151, -5.331, -5.347], [-4.613, -2.664, -5.348], [-4.617, -7.994, -5.346], [-3.07, -5.327, -5.362], [-1.541, -2.671, -5.36], [-0.006, -0.0, -5.342], [-1.541, -4.44, -4.72], [-7.694, -4.444, -4.722], [-7.693, -9.766, -4.722], [-6.156, -7.107, -4.718], [-4.611, -4.442, -4.723], [-3.074, -1.777, -4.72], [-3.08, -7.101, -4.719], [-1.538, -4.441, -2.831], [-7.692, -4.441, -2.831], [-7.692, -9.77, -2.831], [-6.153, -7.105, -2.831], [-4.615, -4.441, -2.831], [-3.077, -1.776, -2.831], [-3.077, -7.105, -2.831], [-3.077, -3.553, -2.204], [-1.538, -0.888, -2.204], [-1.538, -6.217, -2.204], [-7.692, -6.217, -2.204], [-6.153, -3.553, -2.204], [-6.153, -8.882, -2.204], [-4.615, -6.217, -2.204], [-3.077, -3.553, -0.317], [-1.538, -0.888, -0.317], [-1.538, -6.217, -0.317], [-7.692, -6.217, -0.317], [-6.153, -3.553, -0.317], [-6.153, -8.882, -0.317], [-4.615, -6.217, -0.317], [-7.692, -7.993, 0.307], [-6.153, -5.329, 0.307], [-4.615, -2.664, 0.307], [-4.615, -7.993, 0.307], [-3.077, -5.329, 0.307], [-1.538, -2.664, 0.307], [0.0, 0.0, 0.307], [-7.692, -7.993, 2.2], [-6.153, -5.329, 2.2], [-4.615, -2.664, 2.2], [-4.615, -7.993, 2.2], [-3.077, -5.329, 2.2], [-1.538, -2.664, 2.2], [0.0, 0.0, 2.2], [-3.077, -3.553, 2.831], [-1.538, -0.888, 2.831], [-1.538, -6.217, 2.831], [-7.692, -6.217, 2.831], [-6.153, -3.553, 2.831], [-6.153, -8.882, 2.831], [-4.615, -6.217, 2.831], [-3.079, -3.559, 4.722], [-1.536, -0.897, 4.722], [-1.537, -6.225, 4.714], [-7.689, -6.225, 4.719], [-6.152, -3.562, 4.718], [-6.152, -8.885, 4.722], [-4.615, -6.222, 4.72], [-1.539, -4.451, 5.334], [-7.686, -4.454, 5.349], [-7.691, -9.78, 5.334], [-6.15, -7.106, 5.353], [-4.618, -4.45, 5.351], [-3.078, -1.783, 5.347], [-3.075, -7.112, 5.337], [-1.535, -4.459, 7.216], [-3.08, -7.117, 7.222], [-7.691, -9.79, 7.218], [-7.681, -4.465, 7.242], [-3.079, -1.787, 7.24], [-4.624, -4.452, 7.248], [-6.143, -7.109, 7.252], [-7.689, -8.016, 7.824], [-1.546, -8.012, 7.831], [-3.075, -5.339, 7.844], [-1.535, -2.691, 7.834], [-4.602, -8.001, 7.86], [-4.626, -2.678, 7.857], [-6.147, -5.338, 7.925], [-7.657, -8.013, 9.704], [-0.011, -0.031, 9.712], [-3.074, -5.335, 9.734], [-1.548, -2.718, 9.718], [-4.569, -7.994, 9.768], [-4.638, -2.661, 9.761], [-6.137, -5.35, 9.884], [-3.069, -1.807, 10.274], [-6.135, -7.156, 10.368], [-1.502, -4.482, 10.364], [-7.729, -9.791, 10.379], [-3.04, -7.096, 10.412], [-7.739, -4.483, 10.392], [-4.58, -4.416, 10.448], [-1.468, -6.221, 11.866], [-3.172, -1.577, 12.266], [-6.577, -7.647, 12.33], [-0.174, -1.038, 12.301], [-3.657, -4.603, 12.345], [-1.196, -3.631, 12.388], [-5.714, -2.416, 12.494], [-3.667, -7.199, 12.645], [-5.984, -4.117, 14.333], [-1.331, -5.04, 14.359], [-3.36, -3.11, 14.428], [-1.883, -7.539, 14.492], [-0.766, -2.294, 14.507], [-6.921, -9.276, 14.582], [-3.968, -5.739, 14.606], [-4.373, -8.49, 14.646], [-6.426, -6.674, 14.677], [-5.392, -7.567, 16.803], [-6.919, -3.147, 16.675], [-2.306, -4.03, 16.674], [-2.835, -6.677, 16.757], [-4.382, -2.275, 16.73], [-7.472, -5.774, 16.767], [-1.8, -1.367, 16.779], [-4.906, -4.896, 16.778], [-7.976, -8.43, 16.742], [-6.18, -5.342, 18.957], [-1.558, -6.231, 18.953], [-3.104, -1.797, 18.946], [-0.498, -0.907, 18.931], [-3.583, -4.467, 18.928], [-6.683, -8.037, 18.963], [-4.107, -7.129, 18.968], [-5.659, -2.686, 18.957], [-1.051, -3.578, 18.959], [-4.375, -8.468, 21.149], [-5.912, -4.026, 21.157], [-1.308, -4.906, 21.162], [-3.852, -5.78, 21.151], [-6.919, -9.359, 21.17], [-0.776, -2.236, 21.146], [-6.427, -6.684, 21.147], [-1.809, -7.574, 21.152], [-3.343, -3.136, 21.146], [-5.408, -7.565, 23.352], [-6.945, -3.124, 23.351], [-2.329, -4.009, 23.396], [-2.823, -6.68, 23.359], [-4.311, -2.237, 23.39], [-7.45, -5.802, 23.373], [-1.808, -1.34, 23.345], [-4.88, -4.912, 23.361], [-7.97, -8.465, 23.338]]}}, {"contact_face": "(0001)", "contact_strains_percent": [-1.6, -1.6], "area_angstrom2": 57.4, "formula": "C63Ge47Si63V23", "electron_barrier_eV": 1.83, "hole_barrier_eV": 1.08, "interface_energy_J_per_m2": 2.25, "rough_electron_barrier_at_the_opposite_face_eV": 1.01, "k_mesh": [4, 4, 1], "largest_force_eV_per_angstrom": 0.104, "relaxation_settled": true, "thickest_mixed_layer_angstrom": 0.0, "contact_atoms": 70, "contact_atoms_over_3.6_angstrom_from_the_semiconductors": 54, "structure_from_the_learned_potential": {"lattice_angstrom": [[6.153, 5.329, 0.0], [-7.692, 2.664, 0.0], [3.096, -0.005, 40.514]], "species": ["Ge", "Ge", "Ge", "Ge", "V", "V", "Ge", "V", "Ge", "V", "V", "Ge", "Ge", "V", "Ge", "Ge", "Ge", "Ge", "Si", "Si", "Si", "Si", "Si", "Si", "Si", "C", "C", "C", "C", "C", "C", "C", "Si", "Si", "Si", "Si", "Si", "Si", "Si", "C", "C", "C", "C", "C", "C", "C", "Si", "Si", "Si", "Si", "Si", "Si", "Si", "C", "C", "C", "C", "C", "C", "C", "Si", "Si", "Si", "Si", "Si", "Si", "Si", "C", "C", "C", "C", "C", "C", "C", "Si", "Si", "Si", "Si", "Si", "Si", "Si", "C", "C", "C", "C", "C", "C", "C", "Si", "Si", "Si", "Si", "Si", "Si", "Si", "C", "C", "C", "C", "C", "C", "C", "Si", "Si", "Si", "Si", "Si", "Si", "Si", "C", "C", "C", "C", "C", "C", "C", "Si", "Si", "Si", "Si", "Si", "Si", "Si", "C", "C", "C", "C", "C", "C", "C", "Si", "Si", "Si", "Si", "Si", "Si", "Si", "C", "C", "C", "C", "C", "C", "C", "Ge", "Ge", "Ge", "Ge", "Ge", "V", "V", "Ge", "Ge", "V", "V", "Ge", "Ge", "V", "Ge", "Ge", "Ge", "Ge", "Ge", "Ge", "Ge", "Ge", "V", "V", "V", "Ge", "Ge", "Ge", "Ge", "Ge", "Ge", "V", "V", "V", "Ge", "Ge", "Ge", "Ge", "Ge", "Ge", "V", "V", "V", "Ge", "Ge", "Ge", "Ge", "Ge", "Ge", "V", "V", "V"], "cartesian_positions_angstrom": [[-1.294, 3.059, -15.042], [-1.818, 5.818, -15.042], [3.309, 3.96, -14.981], [-3.371, 1.335, -14.964], [0.739, 4.888, -14.998], [-3.862, 3.975, -15.002], [1.264, 2.205, -14.95], [-0.787, 0.445, -14.972], [-5.901, 2.219, -14.919], [-1.548, 4.433, -13.048], [3.026, 5.308, -12.908], [1.038, 3.61, -12.745], [-0.983, 1.837, -12.737], [-6.16, 3.549, -12.724], [-4.066, 5.217, -12.735], [-2.148, 7.111, -12.728], [0.403, 6.18, -12.706], [-3.566, 2.6, -12.704], [-1.541, 4.44, -10.515], [-4.578, 4.457, -10.389], [-0.034, 1.782, -10.384], [0.003, 7.067, -10.381], [1.564, 4.448, -10.386], [4.604, 4.488, -10.374], [-3.101, 1.754, -10.35], [-6.151, 3.549, -9.862], [-0.001, 3.559, -9.786], [-1.549, 6.215, -9.782], [-3.065, 3.549, -9.764], [3.089, 3.56, -9.753], [1.531, 6.211, -9.721], [-1.55, 0.904, -9.717], [-0.002, 3.558, -7.888], [-1.542, 6.215, -7.885], [-6.151, 3.554, -7.894], [-3.07, 3.554, -7.875], [3.083, 3.554, -7.859], [-1.54, 0.896, -7.839], [1.533, 6.216, -7.84], [1.537, 2.662, -7.267], [-1.53, 7.995, -7.262], [-4.618, 2.672, -7.258], [-0.007, 5.327, -7.249], [-3.074, 5.33, -7.25], [-1.535, 2.673, -7.243], [3.076, 5.328, -7.234], [-4.615, 2.67, -5.352], [-3.074, 5.33, -5.352], [-1.536, 2.668, -5.349], [-0.002, 5.328, -5.351], [0.006, 0.0, -5.354], [1.538, 2.663, -5.356], [3.078, 5.329, -5.342], [-6.153, 3.554, -4.722], [3.076, 3.551, -4.723], [-3.076, 3.554, -4.722], [-1.538, 6.218, -4.722], [-1.535, 0.888, -4.723], [0.002, 3.552, -4.722], [1.537, 6.22, -4.723], [-6.153, 3.553, -2.831], [3.077, 3.553, -2.831], [-3.077, 3.553, -2.831], [-1.538, 6.217, -2.831], [-1.538, 0.888, -2.831], [0.0, 3.553, -2.831], [1.538, 6.217, -2.831], [0.0, 1.776, -2.204], [1.538, 4.441, -2.204], [-4.615, 4.441, -2.204], [4.615, 4.441, -2.204], [-3.077, 1.776, -2.204], [-1.538, 4.441, -2.204], [0.0, 7.105, -2.204], [0.0, 1.776, -0.317], [1.538, 4.441, -0.317], [-4.615, 4.441, -0.317], [4.615, 4.441, -0.317], [-3.077, 1.776, -0.317], [-1.538, 4.441, -0.317], [0.0, 7.105, -0.317], [-4.615, 2.664, 0.307], [-3.077, 5.329, 0.307], [-1.538, 2.664, 0.307], [0.0, 5.329, 0.307], [0.0, 0.0, 0.307], [1.538, 2.664, 0.307], [3.077, 5.329, 0.307], [-4.615, 2.664, 2.2], [-3.077, 5.329, 2.2], [-1.538, 2.664, 2.2], [0.0, 5.329, 2.2], [0.0, 0.0, 2.2], [1.538, 2.664, 2.2], [3.077, 5.329, 2.2], [0.0, 1.776, 2.831], [1.538, 4.441, 2.831], [-4.615, 4.441, 2.831], [4.615, 4.441, 2.831], [-3.077, 1.776, 2.831], [-1.538, 4.441, 2.831], [0.0, 7.105, 2.831], [-0.001, 1.773, 4.719], [1.539, 4.438, 4.722], [-4.615, 4.441, 4.722], [4.612, 4.438, 4.722], [-3.077, 1.776, 4.722], [-1.538, 4.439, 4.72], [0.002, 7.103, 4.723], [-6.152, 3.552, 5.344], [3.074, 3.551, 5.356], [-3.077, 3.553, 5.348], [-1.54, 6.215, 5.345], [-1.541, 0.885, 5.346], [0.0, 3.548, 5.342], [1.542, 6.213, 5.351], [-1.542, 6.217, 7.236], [-0.001, 3.544, 7.232], [-1.537, 0.884, 7.238], [-6.151, 3.553, 7.235], [-3.078, 3.55, 7.24], [1.547, 6.207, 7.246], [3.069, 3.55, 7.254], [-0.004, 5.321, 7.84], [0.006, 0.004, 7.846], [-4.618, 2.657, 7.854], [-1.538, 2.66, 7.853], [-3.084, 5.328, 7.869], [1.528, 2.659, 7.875], [3.093, 5.322, 7.892], [-0.01, 5.296, 9.732], [-1.515, 2.671, 9.753], [-4.632, 2.652, 9.755], [-7.657, 2.684, 9.744], [-3.102, 5.343, 9.77], [1.494, 2.645, 9.794], [3.112, 5.316, 9.818], [-3.078, 3.542, 10.309], [-1.557, 6.239, 10.309], [1.553, 6.185, 10.315], [-1.492, 0.895, 10.394], [3.044, 3.544, 10.406], [-0.03, 3.569, 10.432], [-6.13, 3.526, 10.436], [-3.088, 3.565, 12.267], [-1.238, 6.421, 12.274], [1.248, 6.008, 12.279], [-0.874, 1.316, 12.317], [2.543, 3.102, 12.34], [-5.746, 3.229, 12.561], [-0.378, 3.871, 12.568], [3.563, 6.207, 14.299], [4.141, 3.558, 14.332], [1.552, 4.481, 14.491], [-1.555, 7.928, 14.518], [-1.045, 5.29, 14.584], [-5.112, 1.797, 14.59], [-3.078, 3.538, 14.707], [-0.473, 2.611, 14.655], [2.002, 1.806, 14.658], [-1.781, 3.077, 16.785], [-0.282, 7.537, 16.752], [2.86, 3.986, 16.679], [0.282, 4.868, 16.746], [-4.375, 4.0, 16.784], [-1.331, 0.432, 16.678], [-2.31, 5.752, 16.752], [0.767, 2.21, 16.816], [2.308, 6.655, 16.752], [-3.333, 4.876, 18.947], [-0.28, 1.294, 18.934], [1.279, 5.768, 18.938], [1.816, 3.116, 18.938], [-2.823, 2.201, 18.952], [-1.282, 6.639, 18.939], [-0.765, 3.986, 18.95], [-5.391, 3.095, 18.949], [3.844, 4.872, 18.955], [-0.515, 2.644, 21.128], [1.017, 7.09, 21.14], [-3.591, 6.198, 21.139], [-1.019, 5.32, 21.14], [2.053, 1.77, 21.132], [-2.558, 0.878, 21.143], [1.538, 4.433, 21.138], [-3.077, 3.543, 21.137], [-0.002, -0.014, 21.141], [-1.801, 3.081, 23.339], [-0.268, 7.536, 23.344], [2.824, 3.984, 23.326], [0.26, 4.864, 23.327], [-4.352, 3.983, 23.34], [-1.281, 0.437, 23.344], [-2.31, 5.755, 23.325], [0.764, 2.198, 23.318], [2.31, 6.66, 23.318]]}, "structure_relaxed_in_r2scan": {"lattice_angstrom": [[6.153, 5.329, 0.0], [-7.692, 2.664, 0.0], [3.064, 0.154, 40.583]], "species": ["Ge", "Ge", "Ge", "Ge", "V", "V", "Ge", "V", "Ge", "V", "V", "Ge", "Ge", "V", "Ge", "Ge", "Ge", "Ge", "Si", "Si", "Si", "Si", "Si", "Si", "Si", "C", "C", "C", "C", "C", "C", "C", "Si", "Si", "Si", "Si", "Si", "Si", "Si", "C", "C", "C", "C", "C", "C", "C", "Si", "Si", "Si", "Si", "Si", "Si", "Si", "C", "C", "C", "C", "C", "C", "C", "Si", "Si", "Si", "Si", "Si", "Si", "Si", "C", "C", "C", "C", "C", "C", "C", "Si", "Si", "Si", "Si", "Si", "Si", "Si", "C", "C", "C", "C", "C", "C", "C", "Si", "Si", "Si", "Si", "Si", "Si", "Si", "C", "C", "C", "C", "C", "C", "C", "Si", "Si", "Si", "Si", "Si", "Si", "Si", "C", "C", "C", "C", "C", "C", "C", "Si", "Si", "Si", "Si", "Si", "Si", "Si", "C", "C", "C", "C", "C", "C", "C", "Si", "Si", "Si", "Si", "Si", "Si", "Si", "C", "C", "C", "C", "C", "C", "C", "Ge", "Ge", "Ge", "Ge", "Ge", "V", "V", "Ge", "Ge", "V", "V", "Ge", "Ge", "V", "Ge", "Ge", "Ge", "Ge", "Ge", "Ge", "Ge", "Ge", "V", "V", "V", "Ge", "Ge", "Ge", "Ge", "Ge", "Ge", "V", "V", "V", "Ge", "Ge", "Ge", "Ge", "Ge", "Ge", "V", "V", "V", "Ge", "Ge", "Ge", "Ge", "Ge", "Ge", "V", "V", "V"], "cartesian_positions_angstrom": [[-1.264, 2.94, -15.058], [-1.784, 5.678, -15.049], [3.345, 3.784, -15.011], [-3.326, 1.172, -14.958], [0.784, 4.723, -15.053], [-3.809, 3.801, -14.963], [1.279, 2.032, -14.971], [-0.769, 0.305, -14.965], [-5.872, 2.068, -14.897], [-1.503, 4.328, -13.031], [3.028, 5.073, -12.921], [1.07, 3.423, -12.81], [-0.973, 1.738, -12.741], [-6.17, 3.384, -12.54], [-4.011, 5.08, -12.727], [-2.095, 7.002, -12.715], [0.47, 5.936, -12.688], [-3.608, 2.418, -12.646], [-1.547, 4.465, -10.531], [-4.572, 4.486, -10.376], [-0.046, 1.805, -10.388], [-0.017, 7.11, -10.401], [1.566, 4.498, -10.427], [4.588, 4.515, -10.399], [-3.127, 1.833, -10.315], [-6.156, 3.59, -9.856], [0.01, 3.586, -9.806], [-1.562, 6.248, -9.783], [-3.071, 3.597, -9.715], [3.075, 3.588, -9.754], [1.516, 6.254, -9.723], [-1.57, 0.94, -9.731], [-0.003, 3.574, -7.901], [-1.546, 6.234, -7.894], [-6.155, 3.575, -7.889], [-3.075, 3.586, -7.852], [3.074, 3.578, -7.861], [-1.55, 0.919, -7.846], [1.525, 6.241, -7.847], [1.532, 2.681, -7.263], [-1.537, 8.015, -7.267], [-4.624, 2.693, -7.247], [-0.011, 5.344, -7.253], [-3.08, 5.36, -7.239], [-1.537, 2.692, -7.241], [3.067, 5.351, -7.234], [-4.622, 2.68, -5.349], [-3.078, 5.346, -5.348], [-1.538, 2.68, -5.349], [-0.007, 5.336, -5.354], [0.001, 0.012, -5.357], [1.534, 2.674, -5.356], [3.072, 5.34, -5.343], [-6.157, 3.565, -4.722], [3.072, 3.562, -4.722], [-3.079, 3.564, -4.723], [-1.539, 6.229, -4.723], [-1.538, 0.898, -4.725], [-0.0, 3.562, -4.721], [1.532, 6.229, -4.724], [-6.153, 3.553, -2.831], [3.077, 3.553, -2.831], [-3.077, 3.553, -2.831], [-1.538, 6.217, -2.831], [-1.538, 0.888, -2.831], [0.0, 3.553, -2.831], [1.538, 6.217, -2.831], [0.0, 1.776, -2.204], [1.538, 4.441, -2.204], [-4.615, 4.441, -2.204], [4.615, 4.441, -2.204], [-3.077, 1.776, -2.204], [-1.538, 4.441, -2.204], [0.0, 7.105, -2.204], [0.0, 1.776, -0.317], [1.538, 4.441, -0.317], [-4.615, 4.441, -0.317], [4.615, 4.441, -0.317], [-3.077, 1.776, -0.317], [-1.538, 4.441, -0.317], [0.0, 7.105, -0.317], [-4.615, 2.664, 0.307], [-3.077, 5.329, 0.307], [-1.538, 2.664, 0.307], [0.0, 5.329, 0.307], [0.0, 0.0, 0.307], [1.538, 2.664, 0.307], [3.077, 5.329, 0.307], [-4.615, 2.664, 2.2], [-3.077, 5.329, 2.2], [-1.538, 2.664, 2.2], [0.0, 5.329, 2.2], [0.0, 0.0, 2.2], [1.538, 2.664, 2.2], [3.077, 5.329, 2.2], [0.0, 1.776, 2.831], [1.538, 4.441, 2.831], [-4.615, 4.441, 2.831], [4.615, 4.441, 2.831], [-3.077, 1.776, 2.831], [-1.538, 4.441, 2.831], [0.0, 7.105, 2.831], [0.0, 1.774, 4.72], [1.539, 4.439, 4.722], [-4.614, 4.441, 4.722], [4.613, 4.439, 4.722], [-3.077, 1.774, 4.722], [-1.539, 4.439, 4.721], [0.002, 7.103, 4.724], [-6.151, 3.553, 5.34], [3.075, 3.552, 5.351], [-3.078, 3.551, 5.346], [-1.54, 6.214, 5.342], [-1.539, 0.886, 5.342], [0.0, 3.55, 5.341], [1.541, 6.213, 5.349], [-1.541, 6.216, 7.233], [-0.0, 3.547, 7.23], [-1.536, 0.885, 7.234], [-6.15, 3.552, 7.23], [-3.08, 3.549, 7.239], [1.545, 6.211, 7.244], [3.071, 3.552, 7.249], [-0.003, 5.324, 7.842], [0.007, 0.002, 7.837], [-4.618, 2.657, 7.856], [-1.538, 2.661, 7.848], [-3.083, 5.327, 7.866], [1.531, 2.659, 7.866], [3.09, 5.325, 7.88], [-0.004, 5.291, 9.735], [-1.509, 2.672, 9.746], [-4.64, 2.656, 9.761], [-7.664, 2.677, 9.729], [-3.098, 5.336, 9.766], [1.496, 2.64, 9.78], [3.105, 5.313, 9.802], [-3.077, 3.538, 10.32], [-1.556, 6.235, 10.311], [1.556, 6.187, 10.323], [-1.498, 0.892, 10.368], [3.046, 3.538, 10.389], [-0.017, 3.567, 10.427], [-6.149, 3.524, 10.431], [-3.073, 3.54, 12.27], [-1.239, 6.402, 12.257], [1.242, 6.022, 12.268], [-0.922, 1.314, 12.263], [2.565, 3.115, 12.304], [-5.753, 3.226, 12.578], [-0.394, 3.865, 12.576], [3.564, 6.212, 14.27], [4.149, 3.572, 14.301], [1.534, 4.462, 14.427], [-1.527, 7.97, 14.423], [-1.039, 5.288, 14.59], [-5.107, 1.806, 14.594], [-3.076, 3.544, 14.706], [-0.475, 2.6, 14.654], [2.009, 1.832, 14.659], [-1.774, 3.082, 16.795], [-0.282, 7.551, 16.754], [2.855, 3.992, 16.677], [0.283, 4.873, 16.753], [-4.376, 4.012, 16.794], [-1.318, 0.442, 16.679], [-2.315, 5.74, 16.751], [0.77, 2.215, 16.861], [2.318, 6.686, 16.754], [-3.337, 4.88, 18.971], [-0.286, 1.301, 18.965], [1.28, 5.777, 18.953], [1.828, 3.128, 18.964], [-2.814, 2.209, 18.975], [-1.277, 6.644, 18.952], [-0.748, 3.989, 18.968], [-5.401, 3.103, 18.967], [3.849, 4.876, 18.984], [-0.521, 2.658, 21.171], [1.015, 7.094, 21.181], [-3.592, 6.2, 21.173], [-1.014, 5.325, 21.176], [2.056, 1.77, 21.166], [-2.555, 0.885, 21.18], [1.539, 4.442, 21.173], [-3.074, 3.544, 21.178], [-0.004, -0.017, 21.17], [-1.804, 3.08, 23.401], [-0.262, 7.541, 23.393], [2.824, 3.981, 23.361], [0.25, 4.877, 23.389], [-4.353, 3.991, 23.382], [-1.27, 0.452, 23.383], [-2.31, 5.76, 23.362], [0.766, 2.207, 23.368], [2.318, 6.658, 23.361]]}}, {"contact_face": "(0001)", "contact_strains_percent": [-3.4, -3.4], "area_angstrom2": 73.8, "formula": "C81Ge53Si81V28", "electron_barrier_eV": 1.81, "hole_barrier_eV": 1.1, "interface_energy_J_per_m2": 2.1, "rough_electron_barrier_at_the_opposite_face_eV": 1.03, "k_mesh": [4, 4, 1], "largest_force_eV_per_angstrom": 0.05, "relaxation_settled": true, "thickest_mixed_layer_angstrom": 0.0, "contact_atoms": 81, "contact_atoms_over_3.6_angstrom_from_the_semiconductors": 60, "structure_from_the_learned_potential": {"lattice_angstrom": [[9.23, 0.0, 0.0], [4.615, 7.993, 0.0], [5.388, 1.553, 38.519]], "species": ["V", "V", "Ge", "Ge", "Ge", "Ge", "Ge", "V", "V", "Ge", "Ge", "Ge", "V", "V", "V", "Ge", "Ge", "Ge", "Ge", "Ge", "Ge", "Ge", "V", "V", "Si", "Si", "Si", "Si", "Si", "Si", "Si", "Si", "Si", "C", "C", "C", "C", "C", "C", "C", "C", "C", "Si", "Si", "Si", "Si", "Si", "Si", "Si", "Si", "Si", "C", "C", "C", "C", "C", "C", "C", "C", "C", "Si", "Si", "Si", "Si", "Si", "Si", "Si", "Si", "Si", "C", "C", "C", "C", "C", "C", "C", "C", "C", "Si", "Si", "Si", "Si", "Si", "Si", "Si", "Si", "Si", "C", "C", "C", "C", "C", "C", "C", "C", "C", "Si", "Si", "Si", "Si", "Si", "Si", "Si", "Si", "Si", "C", "C", "C", "C", "C", "C", "C", "C", "C", "Si", "Si", "Si", "Si", "Si", "Si", "Si", "Si", "Si", "C", "C", "C", "C", "C", "C", "C", "C", "C", "Si", "Si", "Si", "Si", "Si", "Si", "Si", "Si", "Si", "C", "C", "C", "C", "C", "C", "C", "C", "C", "Si", "Si", "Si", "Si", "Si", "Si", "Si", "Si", "Si", "C", "C", "C", "C", "C", "C", "C", "C", "C", "Si", "Si", "Si", "Si", "Si", "Si", "Si", "Si", "Si", "C", "C", "C", "C", "C", "C", "C", "C", "C", "Ge", "Ge", "Ge", "Ge", "Ge", "Ge", "V", "V", "V", "Ge", "Ge", "Ge", "Ge", "V", "V", "Ge", "V", "Ge", "Ge", "V", "Ge", "Ge", "Ge", "Ge", "Ge", "Ge", "Ge", "Ge", "Ge", "V", "V", "V", "V", "Ge", "Ge", "Ge", "Ge", "Ge", "Ge", "Ge", "Ge", "V", "V", "V", "V", "Ge", "Ge", "Ge", "Ge", "Ge", "Ge", "Ge", "Ge", "V", "V", "V", "V"], "cartesian_positions_angstrom": [[7.7, 4.847, -15.079], [3.082, 4.883, -15.082], [3.083, 2.185, -15.082], [5.38, 6.207, -15.063], [10.018, 6.205, -15.063], [5.388, 3.49, -15.06], [9.999, 3.489, -15.061], [5.404, 0.875, -15.005], [0.763, 0.876, -15.006], [7.679, 2.206, -14.929], [12.329, 7.536, -14.928], [7.705, 7.379, -14.869], [5.31, 4.835, -13.002], [10.076, 4.84, -13.001], [3.083, 0.911, -12.956], [3.081, 3.52, -12.866], [5.497, 7.447, -12.775], [9.907, 7.455, -12.773], [7.69, 3.79, -12.767], [5.397, 2.205, -12.706], [9.989, 2.206, -12.708], [12.311, 6.152, -12.694], [7.686, 0.833, -12.653], [7.706, 6.303, -12.21], [4.644, 4.468, -10.493], [10.736, 4.47, -10.493], [3.076, 1.721, -10.469], [6.116, 1.786, -10.358], [9.266, 1.788, -10.357], [7.692, 4.4, -10.359], [12.306, 7.073, -10.359], [6.118, 7.137, -10.341], [9.264, 7.136, -10.338], [7.692, 0.888, -9.85], [7.69, 6.216, -9.84], [3.075, 3.55, -9.867], [6.146, 3.554, -9.742], [9.237, 3.554, -9.739], [4.614, 6.218, -9.732], [10.77, 6.219, -9.729], [1.54, 0.893, -9.709], [4.612, 0.892, -9.709], [3.077, 3.554, -7.94], [7.692, 0.89, -7.884], [7.692, 6.219, -7.888], [6.147, 3.553, -7.863], [9.238, 3.553, -7.862], [4.61, 6.215, -7.858], [10.775, 6.215, -7.856], [4.614, 0.897, -7.844], [1.541, 0.896, -7.844], [7.692, 2.66, -7.256], [9.224, 5.334, -7.255], [6.16, 5.334, -7.256], [9.223, 0.004, -7.248], [6.162, 0.005, -7.249], [7.692, 7.985, -7.246], [3.078, 5.317, -7.253], [4.605, 2.675, -7.25], [1.55, 2.675, -7.25], [-0.003, 0.003, -5.348], [1.545, 2.67, -5.354], [3.078, 5.323, -5.356], [3.078, -0.004, -5.347], [4.61, 2.671, -5.354], [6.158, 5.332, -5.352], [6.159, 0.003, -5.349], [7.693, 2.662, -5.352], [9.228, 5.332, -5.352], [7.692, 0.889, -4.717], [9.231, 3.554, -4.725], [10.77, 6.217, -4.725], [1.539, 0.89, -4.724], [3.077, 3.554, -4.715], [4.616, 6.217, -4.725], [4.616, 0.89, -4.724], [6.154, 3.554, -4.725], [7.692, 6.216, -4.717], [7.692, 0.888, -2.831], [9.23, 3.553, -2.831], [10.768, 6.217, -2.831], [1.538, 0.888, -2.831], [3.077, 3.553, -2.831], [4.615, 6.217, -2.831], [4.615, 0.888, -2.831], [6.153, 3.553, -2.831], [7.692, 6.217, -2.831], [6.153, 1.776, -2.204], [7.692, 4.441, -2.204], [9.23, 7.105, -2.204], [9.23, 1.776, -2.204], [10.768, 4.441, -2.204], [12.307, 7.105, -2.204], [3.077, 1.776, -2.204], [4.615, 4.441, -2.204], [6.153, 7.105, -2.204], [6.153, 1.776, -0.317], [7.692, 4.441, -0.317], [9.23, 7.105, -0.317], [9.23, 1.776, -0.317], [10.768, 4.441, -0.317], [12.307, 7.105, -0.317], [3.077, 1.776, -0.317], [4.615, 4.441, -0.317], [6.153, 7.105, -0.317], [0.0, 0.0, 0.307], [1.538, 2.664, 0.307], [3.077, 5.329, 0.307], [3.077, 0.0, 0.307], [4.615, 2.664, 0.307], [6.153, 5.329, 0.307], [6.153, 0.0, 0.307], [7.692, 2.664, 0.307], [9.23, 5.329, 0.307], [0.0, 0.0, 2.2], [1.538, 2.664, 2.2], [3.077, 5.329, 2.2], [3.077, 0.0, 2.2], [4.615, 2.664, 2.2], [6.153, 5.329, 2.2], [6.153, 0.0, 2.2], [7.692, 2.664, 2.2], [9.23, 5.329, 2.2], [6.153, 1.776, 2.831], [7.692, 4.441, 2.831], [9.23, 7.105, 2.831], [9.23, 1.776, 2.831], [10.768, 4.441, 2.831], [12.307, 7.105, 2.831], [3.077, 1.776, 2.831], [4.615, 4.441, 2.831], [6.153, 7.105, 2.831], [6.158, 1.774, 4.727], [7.689, 4.439, 4.721], [9.226, 7.102, 4.719], [9.228, 1.773, 4.722], [10.768, 4.438, 4.72], [12.309, 7.105, 4.726], [3.077, 1.773, 4.72], [4.616, 4.441, 4.725], [6.154, 7.103, 4.72], [7.696, 0.886, 5.366], [9.225, 3.549, 5.341], [10.765, 6.216, 5.336], [1.536, 0.883, 5.343], [3.077, 3.549, 5.342], [4.622, 6.22, 5.353], [4.616, 0.883, 5.339], [6.155, 3.553, 5.355], [7.686, 6.213, 5.351], [9.216, 3.546, 7.23], [4.621, 0.879, 7.228], [10.767, 6.219, 7.225], [1.535, 0.879, 7.234], [3.078, 3.552, 7.233], [6.154, 3.551, 7.254], [7.679, 6.21, 7.247], [4.623, 6.221, 7.252], [7.698, 0.886, 7.273], [12.31, 5.341, 7.821], [10.753, 2.656, 7.83], [4.62, 2.648, 7.838], [9.226, 5.322, 7.836], [6.152, -0.006, 7.855], [3.077, 0.0, 7.854], [7.688, 2.668, 7.906], [0.016, -0.002, 7.908], [6.144, 5.321, 7.902], [1.535, 2.662, 9.711], [12.3, 5.352, 9.718], [4.612, 2.62, 9.734], [9.238, 5.334, 9.727], [3.104, 0.003, 9.757], [10.751, 7.962, 9.771], [7.675, 2.667, 9.831], [4.646, 7.98, 9.844], [6.12, 5.322, 9.841], [3.078, 3.553, 10.192], [7.702, 0.88, 10.349], [10.764, 6.188, 10.356], [7.678, 6.209, 10.332], [9.231, 3.553, 10.379], [1.582, 0.916, 10.42], [4.626, 0.869, 10.421], [6.12, 3.54, 10.423], [4.594, 6.206, 10.465], [2.966, 3.782, 12.152], [7.387, 0.477, 12.236], [8.168, 6.423, 12.258], [9.578, 3.944, 12.314], [2.199, 1.237, 12.352], [5.607, 3.25, 12.398], [4.051, 6.116, 12.451], [10.821, 6.215, 12.48], [4.833, 0.617, 12.53], [9.632, 1.731, 14.42], [7.268, 5.687, 14.463], [7.347, 3.083, 14.465], [5.066, 7.063, 14.529], [5.003, 4.435, 14.785], [2.717, 0.428, 14.7], [9.612, 7.043, 14.605], [7.346, 0.402, 14.656], [11.994, 5.674, 14.639], [5.0, 1.824, 14.667], [9.627, 4.384, 14.783], [2.689, 3.063, 14.751], [10.782, 7.743, 16.822], [8.428, 3.71, 16.834], [6.138, 7.746, 16.828], [3.846, 3.745, 16.915], [10.786, 5.081, 16.89], [8.507, 1.086, 16.811], [6.205, 5.096, 16.851], [3.871, 1.07, 16.862], [8.478, 6.41, 16.834], [6.162, 2.41, 16.873], [3.862, 6.408, 16.884], [1.536, 2.404, 16.918], [8.47, 5.062, 19.043], [6.155, 1.072, 19.064], [3.853, 5.082, 19.083], [1.542, 1.065, 19.086], [13.091, 7.766, 19.048], [10.785, 3.74, 19.088], [8.477, 7.736, 19.057], [6.168, 3.754, 19.06], [10.779, 6.415, 19.083], [8.471, 2.412, 19.082], [6.168, 6.408, 19.076], [3.858, 2.406, 19.084], [11.927, 5.73, 21.282], [9.608, 1.727, 21.331], [7.314, 5.729, 21.266], [5.003, 1.736, 21.305], [9.626, 7.089, 21.271], [7.31, 3.063, 21.28], [5.011, 7.08, 21.267], [2.712, 3.076, 21.31], [7.327, 0.416, 21.272], [9.62, 4.406, 21.26], [2.714, 0.42, 21.275], [5.005, 4.401, 21.268]]}, "structure_relaxed_in_r2scan": {"lattice_angstrom": [[9.23, 0.0, 0.0], [4.615, 7.993, 0.0], [5.311, 1.588, 38.557]], "species": ["V", "V", "Ge", "Ge", "Ge", "Ge", "Ge", "V", "V", "Ge", "Ge", "Ge", "V", "V", "V", "Ge", "Ge", "Ge", "Ge", "Ge", "Ge", "Ge", "V", "V", "Si", "Si", "Si", "Si", "Si", "Si", "Si", "Si", "Si", "C", "C", "C", "C", "C", "C", "C", "C", "C", "Si", "Si", "Si", "Si", "Si", "Si", "Si", "Si", "Si", "C", "C", "C", "C", "C", "C", "C", "C", "C", "Si", "Si", "Si", "Si", "Si", "Si", "Si", "Si", "Si", "C", "C", "C", "C", "C", "C", "C", "C", "C", "Si", "Si", "Si", "Si", "Si", "Si", "Si", "Si", "Si", "C", "C", "C", "C", "C", "C", "C", "C", "C", "Si", "Si", "Si", "Si", "Si", "Si", "Si", "Si", "Si", "C", "C", "C", "C", "C", "C", "C", "C", "C", "Si", "Si", "Si", "Si", "Si", "Si", "Si", "Si", "Si", "C", "C", "C", "C", "C", "C", "C", "C", "C", "Si", "Si", "Si", "Si", "Si", "Si", "Si", "Si", "Si", "C", "C", "C", "C", "C", "C", "C", "C", "C", "Si", "Si", "Si", "Si", "Si", "Si", "Si", "Si", "Si", "C", "C", "C", "C", "C", "C", "C", "C", "C", "Si", "Si", "Si", "Si", "Si", "Si", "Si", "Si", "Si", "C", "C", "C", "C", "C", "C", "C", "C", "C", "Ge", "Ge", "Ge", "Ge", "Ge", "Ge", "V", "V", "V", "Ge", "Ge", "Ge", "Ge", "V", "V", "Ge", "V", "Ge", "Ge", "V", "Ge", "Ge", "Ge", "Ge", "Ge", "Ge", "Ge", "Ge", "Ge", "V", "V", "V", "V", "Ge", "Ge", "Ge", "Ge", "Ge", "Ge", "Ge", "Ge", "V", "V", "V", "V", "Ge", "Ge", "Ge", "Ge", "Ge", "Ge", "Ge", "Ge", "V", "V", "V", "V"], "cartesian_positions_angstrom": [[7.732, 4.814, -15.09], [3.095, 4.848, -15.159], [3.098, 2.139, -15.099], [5.398, 6.177, -15.063], [10.046, 6.183, -15.086], [5.417, 3.464, -15.064], [10.009, 3.454, -15.08], [5.414, 0.842, -15.003], [0.79, 0.842, -15.012], [7.706, 2.159, -14.912], [12.343, 7.506, -14.946], [7.734, 7.348, -14.864], [5.316, 4.821, -12.986], [10.082, 4.828, -13.008], [3.085, 0.878, -12.946], [3.111, 3.517, -12.958], [5.464, 7.441, -12.751], [9.922, 7.422, -12.761], [7.709, 3.841, -12.766], [5.415, 2.197, -12.705], [10.0, 2.22, -12.71], [12.315, 6.08, -12.722], [7.698, 0.735, -12.391], [7.7, 6.343, -12.197], [4.649, 4.477, -10.507], [10.729, 4.473, -10.508], [3.072, 1.707, -10.486], [6.099, 1.793, -10.348], [9.275, 1.793, -10.352], [7.685, 4.387, -10.362], [12.303, 7.093, -10.36], [6.095, 7.153, -10.337], [9.276, 7.154, -10.336], [7.687, 0.909, -9.846], [7.686, 6.225, -9.857], [3.074, 3.548, -9.875], [6.146, 3.554, -9.734], [9.229, 3.555, -9.738], [4.604, 6.224, -9.729], [10.77, 6.223, -9.733], [1.534, 0.895, -9.695], [4.61, 0.895, -9.693], [3.074, 3.55, -7.948], [7.689, 0.892, -7.873], [7.689, 6.222, -7.887], [6.145, 3.55, -7.861], [9.233, 3.55, -7.863], [4.604, 6.216, -7.86], [10.774, 6.216, -7.862], [4.612, 0.897, -7.838], [1.534, 0.897, -7.839], [7.689, 2.661, -7.246], [9.221, 5.334, -7.26], [6.156, 5.334, -7.259], [9.218, 0.004, -7.242], [6.159, 0.003, -7.243], [7.688, 7.986, -7.243], [3.073, 5.315, -7.255], [4.602, 2.675, -7.247], [1.545, 2.675, -7.248], [-0.007, 0.003, -5.347], [1.543, 2.672, -5.354], [3.075, 5.321, -5.357], [3.075, -0.005, -5.346], [4.607, 2.672, -5.354], [6.155, 5.332, -5.354], [6.157, 0.002, -5.347], [7.69, 2.661, -5.348], [9.225, 5.332, -5.354], [7.69, 0.89, -4.714], [9.229, 3.555, -4.726], [10.767, 6.216, -4.727], [1.537, 0.89, -4.725], [3.075, 3.554, -4.715], [4.613, 6.216, -4.727], [4.614, 0.89, -4.725], [6.152, 3.554, -4.726], [7.69, 6.216, -4.719], [7.692, 0.888, -2.831], [9.23, 3.553, -2.831], [10.768, 6.217, -2.831], [1.538, 0.888, -2.831], [3.077, 3.553, -2.831], [4.615, 6.217, -2.831], [4.615, 0.888, -2.831], [6.153, 3.553, -2.831], [7.692, 6.217, -2.831], [6.153, 1.776, -2.204], [7.692, 4.441, -2.204], [9.23, 7.105, -2.204], [9.23, 1.776, -2.204], [10.768, 4.441, -2.204], [12.307, 7.105, -2.204], [3.077, 1.776, -2.204], [4.615, 4.441, -2.204], [6.153, 7.105, -2.204], [6.153, 1.776, -0.317], [7.692, 4.441, -0.317], [9.23, 7.105, -0.317], [9.23, 1.776, -0.317], [10.768, 4.441, -0.317], [12.307, 7.105, -0.317], [3.077, 1.776, -0.317], [4.615, 4.441, -0.317], [6.153, 7.105, -0.317], [0.0, 0.0, 0.307], [1.538, 2.664, 0.307], [3.077, 5.329, 0.307], [3.077, 0.0, 0.307], [4.615, 2.664, 0.307], [6.153, 5.329, 0.307], [6.153, 0.0, 0.307], [7.692, 2.664, 0.307], [9.23, 5.329, 0.307], [0.0, 0.0, 2.2], [1.538, 2.664, 2.2], [3.077, 5.329, 2.2], [3.077, 0.0, 2.2], [4.615, 2.664, 2.2], [6.153, 5.329, 2.2], [6.153, 0.0, 2.2], [7.692, 2.664, 2.2], [9.23, 5.329, 2.2], [6.153, 1.776, 2.831], [7.692, 4.441, 2.831], [9.23, 7.105, 2.831], [9.23, 1.776, 2.831], [10.768, 4.441, 2.831], [12.307, 7.105, 2.831], [3.077, 1.776, 2.831], [4.615, 4.441, 2.831], [6.153, 7.105, 2.831], [6.164, 1.774, 4.728], [7.7, 4.44, 4.722], [9.236, 7.1, 4.72], [9.239, 1.773, 4.723], [10.777, 4.438, 4.72], [12.318, 7.104, 4.727], [3.087, 1.773, 4.719], [4.627, 4.441, 4.725], [6.163, 7.103, 4.721], [7.707, 0.888, 5.359], [9.238, 3.549, 5.343], [10.776, 6.214, 5.338], [1.55, 0.884, 5.344], [3.088, 3.55, 5.338], [4.632, 6.218, 5.351], [4.624, 0.881, 5.337], [6.168, 3.553, 5.354], [7.697, 6.212, 5.353], [9.241, 3.55, 7.231], [4.637, 0.875, 7.223], [10.786, 6.216, 7.226], [1.556, 0.876, 7.234], [3.105, 3.554, 7.226], [6.174, 3.552, 7.252], [7.696, 6.204, 7.252], [4.641, 6.217, 7.249], [7.716, 0.884, 7.263], [12.328, 5.336, 7.826], [10.786, 2.66, 7.828], [4.643, 2.646, 7.833], [9.244, 5.322, 7.852], [6.171, -0.007, 7.847], [3.095, -0.009, 7.856], [7.716, 2.668, 7.889], [0.035, -0.003, 7.896], [6.162, 5.318, 7.911], [1.586, 2.666, 9.702], [12.329, 5.354, 9.72], [4.649, 2.609, 9.722], [9.266, 5.33, 9.747], [3.131, -0.004, 9.754], [10.759, 7.965, 9.752], [7.718, 2.664, 9.803], [4.657, 7.979, 9.822], [6.138, 5.315, 9.856], [3.137, 3.559, 10.224], [7.718, 0.882, 10.323], [10.792, 6.194, 10.353], [7.7, 6.195, 10.372], [9.286, 3.545, 10.384], [1.603, 0.91, 10.393], [4.641, 0.863, 10.406], [6.163, 3.521, 10.41], [4.609, 6.214, 10.461], [3.094, 3.81, 12.182], [7.344, 0.526, 12.203], [8.165, 6.476, 12.291], [9.717, 3.796, 12.308], [2.132, 1.203, 12.299], [5.784, 3.023, 12.33], [4.002, 6.239, 12.44], [10.829, 6.241, 12.453], [4.827, 0.639, 12.588], [9.487, 1.747, 14.113], [7.154, 5.696, 14.428], [7.272, 3.11, 14.52], [4.982, 7.091, 14.565], [4.879, 4.417, 14.608], [2.692, 0.384, 14.635], [9.587, 7.051, 14.6], [7.294, 0.426, 14.651], [11.936, 5.705, 14.619], [4.944, 1.836, 14.685], [9.523, 4.44, 14.722], [2.543, 3.031, 14.751], [10.742, 7.76, 16.819], [8.379, 3.726, 16.83], [6.074, 7.771, 16.81], [3.786, 3.764, 16.867], [10.714, 5.089, 16.868], [8.456, 1.111, 16.779], [6.108, 5.101, 16.823], [3.798, 1.072, 16.845], [8.392, 6.409, 16.769], [6.1, 2.434, 16.865], [3.795, 6.408, 16.878], [1.464, 2.414, 16.945], [8.404, 5.088, 19.036], [6.088, 1.091, 19.068], [3.785, 5.096, 19.077], [1.475, 1.079, 19.095], [13.027, 7.781, 19.036], [10.727, 3.764, 19.098], [8.42, 7.737, 19.042], [6.111, 3.77, 19.05], [10.721, 6.433, 19.08], [8.413, 2.428, 19.072], [6.098, 6.42, 19.064], [3.787, 2.413, 19.061], [11.875, 5.744, 21.295], [9.549, 1.742, 21.351], [7.243, 5.735, 21.262], [4.935, 1.755, 21.317], [9.579, 7.107, 21.276], [7.247, 3.073, 21.286], [4.951, 7.099, 21.272], [2.661, 3.09, 21.33], [7.268, 0.432, 21.279], [9.561, 4.428, 21.269], [2.658, 0.427, 21.254], [4.944, 4.419, 21.255]]}}], "notes_on_the_results": {"notes": ["the search could add or remove atoms at the chemical potentials given, as if from a reservoir, and the interface energy includes what that gained; had the two crystals been their only source, with pure elements left over, the same cells would give 2.15 J/m², or less if those elements reacted in turn"]}, "run_times": ["structure search with the learned potential PET-MAD, 3 runs (196 to 243 atoms): 772 to 1,558 s each on 16 vCPUs (AMD EPYC, Intel Xeon).", "r²SCAN relaxation in our DFT code, 3 runs (196 to 243 atoms): 331 to 1,227 s each on 16 vCPUs (Intel Xeon).", "r²SCAN single point in our DFT code (197 atoms): 1,165 s on 16 vCPUs (AMD EPYC).", "r²SCAN single point in our DFT code, 2 runs (196 to 243 atoms): 188 to 314 s each on 16 vCPUs (AMD EPYC)."]}